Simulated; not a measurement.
{"formula": "Rb2YPuSe4", "space_group": "P2/m", "property": "refractive index and optical absorption", "method": {"name": "r²SCAN+rVV10 by independent particles, moved to HSE06's gap, without excitons, local fields, phonons or spin–orbit coupling", "program": "dft", "known_error": "We have no test on magnets, and in our tests on 54 other crystals with direct gaps over 1.2 eV, it missed the refractive index measured below the gap by 3% on average."}, "notes": ["Spin–orbit coupling, which is left out, splits a partly filled f shell, and may change the gap and this spectrum markedly.", "The onsets share the error of HSE06's gap. We have no test on such magnets, and in our tests on four magnetic dioxides of actinides HSE06 missed the measured gap by 0.3 eV on average.", "Coordinates of k are in the reciprocal axes of the conventional cell.", "The remaining notes are on the crystal's structure and ground state.", "A partly filled 5f shell has several states in r²SCAN, and a calculation can end in one that is up to 0.1 eV per atom above the lowest, with another gap and another ranking of the magnetic orders.", "r²SCAN puts the filled 5f levels of plutonium too high and the empty ones too low, so the real gap may be much wider than r²SCAN's.", "r²SCAN+rVV10 can choose the wrong magnetic order, or give one to a crystal that really has none."], "caution": "Some of these results are doubtful; see the notes after them.", "values": {"refractive_index_at_long_wavelengths": 2.23, "electronic_permittivity": 4.99, "refractive_index_at_589_nm": 2.4, "refractive_index_at_589_nm_by_polarisation": {"nearly perpendicular to the ab plane": 2.22, "at 4° from a": 2.48, "along b": 2.5}, "birefringence_at_long_wavelengths": 0.169, "birefringence_at_589_nm": 0.284, "abbe_number": null, "onset_of_direct_absorption_at_1_per_μm_eV": 2.23, "onset_above_band_gap_eV": 0.25, "onset_of_direct_absorption_at_10_per_μm_eV": 3.5, "direct_absorption_at_589_nm_per_μm": 0.093, "efficiency_of_an_ideal_solar_cell_0.5_μm_thick_by_direct_absorption_percent": 15.0}, "structure": {"cell": {"a": 7.361, "b": 4.277, "c": 8.246, "beta": 107.38}, "sites": [["Rb", "1a", 0, 0, 0], ["Rb", "1e", 0.5, 0.5, 0], ["Y", "1f", 0, 0.5, 0.5], ["Pu", "1g", 0.5, 0, 0.5], ["Se", "2m", 0.2282, 0, 0.6981], ["Se", "2n", 0.2623, 0.5, 0.3009]], "relaxed_in": "r²SCAN+rVV10", "starting_structure": "a calculated one from the Alexandria database"}, "ground_state": {"method": "r²SCAN+rVV10", "program": "dft", "energy_above_hull_meV_per_atom": 1, "magnetic_order": "ferromagnetic", "kind_of_order_is_decided_in_this_method": false}, "notes_on_the_results": {"notes": ["Every transition is moved up by 1.15 eV, which makes the least direct gap 1.99 eV, as in HSE06. That is also its band gap, to within 0.02 eV.", "The transition across r²SCAN+rVV10's least direct gap, at the zone-boundary point k = (0.5, 0.5, −0.5), is forbidden or nearly so: its Kane energy 2|p|²/m is under 0.01 eV. The first transition at that point whose mean Kane energy is 1 eV or more lies 2.11 eV higher.", "Some polarisation reaches 1 per μm at 2.19 eV, and at 2.68 eV all of them do, a spread of 0.49 eV. The first polarisation lies along b and the last nearly perpendicular to the ab plane, 90° apart. In between, the strongest absorption falls back to 1.7 per μm, at 2.29 eV.", "Up to 9 eV, the mean ε₂, smoothed by 0.1 eV, has peaks of 2.5 at 3.8 eV, 5.5 at 5.3 eV and 6.6 at 7.7 eV.", "Light of 589 nm lies above the direct gap, so the index there is the real part of a complex one, which we haven't tested and which can change fast with the wavelength. The mean index rises by 0.1165 from 656 to 486 nm, for an Abbe number of 12.1, which doesn't count, since the crystal absorbs at or near those wavelengths.", "Sunlight (AM1.5G) offers 15.1 mA/cm² above the band gap of 1.98 eV, of which a film 500 nm thick on a mirror, with no reflection at its front, absorbs 9.8. With only the radiative loss of a perfect absorber with that gap, a film's efficiency would be 15.0%. That is as uncertain as the absorption near the edge.", "The shift exceeds the gap that it corrects, so the strength of the absorption near the edge is uncertain. Where that absorption is strong, the index is uncertain too, even at long wavelengths. In a magnet one shift for all transitions is crude, and those within an ion's own shell, which colour many such crystals, are missing. With Pu, spin–orbit coupling could lower the edge by anything from almost nothing to about 1.2 eV, and no value from this spectrum is corrected for that. If p, d or f levels of Pu form a band edge, spin–orbit coupling mixes them, which can brighten a weak or forbidden transition, though not one that parity forbids, and can shrink the spread between polarisations. r²SCAN+rVV10 misplaces the f levels of Pu, so the transitions from or to them are unreliable.", "The remaining notes are on the crystal's structure and ground state.", "The ground state's moments on plutonium are the spins alone, without the orbital moments that spin–orbit coupling brings. The real moments on plutonium, and their order, may be quite different, or they may vanish.", "The magnetic order is undecided, since the lowest states are too close to rank with confidence.", "The gap depends on the order: in r²SCAN+rVV10 and on the same k-points, another state, with opposed spins and no net moment, has a gap that is 0.35 eV wider."]}, "run_times": {"this_property": ["HSE06 single point with band energies, 2 runs (8 atoms, 45 k-points, bands at 8 k-points, spin-polarised): 6.3 to 7.5 min each on 16 vCPUs.", "PBEsol+U single point, 2 runs (8 atoms, 12 k-points, spin-polarised): 14 to 24 s each on 4 vCPUs (Intel Xeon).", "PBEsol+U search for the lowest filling of the orbitals (8 atoms, 12 k-points, spin-polarised, light settings): 1.8 min on 4 vCPUs (Intel Xeon).", "r²SCAN+rVV10 single point with independent-particle optics, 2 runs (8 atoms, 168 k-points, spin-polarised): 2.0 min (1 k-point for the optics, 31 empty bands) and 8.4 min (61 empty bands, k·p interpolation between the k-points) on 16 vCPUs (Intel Xeon).", "Together these used 6.6 vCPU-hours."]}}